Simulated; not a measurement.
{"material": "amorphous Al₅₄Hf₄₁Ta₅ oxide", "nominal_atomic_percent": {"Al": 19.6, "Hf": 14.88, "O": 63.7, "Ta": 1.81}, "how_its_cells_were_made": "The learned potential PET-MAD-S 1.6 cooled 6 melts of about 101 atoms (starting temperature 4100 to 4300 K) at 91 to 95 K/ps, with its pressure corrected to DFT's, to 45% of their starting temperature, and then to 300 K in a few ps. VASP, in r²SCAN+rVV10 without spin, then relaxed each glass's atoms and volume at 0 K. Springs kept the hot anions from pairing. So fast a quench leaves more disorder than a real glass has, and the composition may really crystallise or unmix.", "cell": "Number 2 of 6. One cell's values scatter about the glass's.", "atoms_in_the_cell": {"Al": 20, "Hf": 15, "O": 65, "Ta": 2}, "structure": {"method": "A learned potential's quench, last relaxed in r²SCAN+rVV10 by our DFT code.", "cubic_cell_side_angstrom": 10.701, "positions_angstrom": {"Al": [[1.79, 1.84, 8.53], [3.06, 9.2, 2.09], [2.55, 4.45, 4.93], [2.17, 6.12, 1.76], [6.64, 4.05, 1.66], [1.31, 4.59, 9.76], [2.03, 1.37, 5.92], [7.4, 2.39, 9.93], [9.99, 7.16, 0.56], [1.85, 1.68, 2.94], [4.34, 3.34, 2.72], [5.64, 9.4, 0.03], [8.56, 3.91, 3.73], [5.65, 5.11, 4.74], [10.56, 3.72, 6.41], [0.27, 6.12, 3.53], [3.34, 0.89, 0.75], [4.74, 0.05, 5.35], [4.16, 7.66, 6.42], [9.35, 7.7, 5.81]], "Hf": [[0.99, 10.04, 9.86], [9.87, 2.34, 0.92], [6.94, 0.78, 2.6], [7.25, 2.41, 6.41], [0.89, 6.54, 7.2], [9.69, 1.31, 4.38], [1.54, 9.06, 5.07], [7.83, 6.77, 2.79], [4.92, 1.14, 8.41], [6.58, 8.53, 4.94], [6.67, 6.6, 10.15], [9.59, 10.28, 7.3], [8.64, 9.86, 0.23], [4.2, 3.76, 10.45], [3.34, 7.18, 9.91]], "O": [[8.0, 1.3, 0.46], [0.98, 2.45, 6.93], [4.53, 1.73, 10.38], [6.35, 3.56, 10.66], [0.43, 6.49, 1.72], [0.15, 1.94, 2.69], [6.79, 10.03, 1.24], [9.16, 6.14, 10.04], [2.71, 8.52, 3.65], [5.35, 6.72, 5.45], [8.38, 3.31, 2.03], [4.46, 7.03, 7.99], [3.47, 4.97, 6.5], [2.52, 8.87, 9.39], [8.82, 3.39, 9.64], [4.79, 4.56, 1.59], [4.82, 5.5, 9.63], [10.4, 8.58, 10.37], [6.3, 7.93, 3.13], [8.88, 1.15, 6.32], [8.76, 0.19, 3.06], [8.32, 9.17, 6.03], [4.84, 3.39, 8.38], [0.96, 5.06, 5.74], [7.35, 8.42, 10.08], [0.06, 7.59, 4.55], [6.9, 4.83, 3.52], [2.23, 2.57, 4.52], [2.19, 0.1, 2.16], [2.74, 7.69, 1.19], [3.08, 1.2, 7.46], [0.52, 0.23, 5.24], [7.18, 5.76, 1.16], [10.35, 0.4, 0.4], [9.4, 5.44, 3.4], [8.74, 10.31, 8.98], [3.0, 0.05, 5.13], [5.1, 7.71, 0.06], [5.96, 10.47, 4.08], [9.55, 6.44, 7.1], [4.21, 4.25, 4.19], [0.15, 4.61, 8.19], [4.98, 9.17, 6.11], [8.01, 7.07, 4.83], [0.6, 0.33, 8.21], [2.6, 5.24, 0.31], [5.81, 2.43, 2.48], [6.16, 4.23, 6.2], [3.09, 2.42, 1.86], [7.71, 2.32, 4.39], [1.67, 6.28, 8.99], [0.08, 8.58, 6.82], [0.35, 3.7, 0.24], [4.23, 10.06, 1.06], [2.12, 0.97, 10.17], [8.77, 3.78, 6.94], [1.96, 5.44, 3.42], [5.33, 10.15, 9.18], [8.88, 8.01, 1.65], [2.42, 7.71, 6.28], [5.52, 1.27, 6.31], [7.05, 5.56, 8.35], [9.98, 3.28, 4.75], [2.43, 3.37, 9.23], [6.9, 1.83, 8.37]], "Ta": [[8.92, 4.96, 8.54], [5.01, 5.06, 7.62]]}}, "density": {"method": "The volume that VASP's r²SCAN+rVV10 gave after the learned potential's quench.", "known_error": "It was 4% from the measured density (root mean square) in 45 oxide glasses and dense films.", "g_per_cm3": 6.26}, "thermal_conductivity": {"method": "Calculated by the harmonic theory of Allen and Feldman, in r²SCAN+rVV10 without spin, by our plane-wave PAW DFT code. That relaxed the cell's atoms again at its volume, to 0.003 eV/Å, and found its force constants by perturbation theory, at 500 eV and Γ. They were interpolated to 4×4×4 wavevectors, with the long-ranged forces of the Born charges. A mode's diffusivity sums its couplings to the others by the heat flux, and we gave that sum's delta function a Gaussian's standard deviation of 1.3 meV, which is four spacings of the lower half of the modes. The modes have Bose–Einstein statistics, and the structure is frozen at every temperature. Anharmonicity, the long free paths of sound waves, any electrons' heat and a film's interfaces are left out.", "known_error": "It usually reads low, and it failed its check on films. For about 55 bulk oxide glasses at room temperature, it gave a median 0.8 of the measured value, and 0.65 to 1.1 for eight in ten. About a quarter of those were measured as diffusivities, which we multiplied by our own heat capacities. For 19 oxide and nitride films the median was 0.8 too, but that range was 0.5 to 1.6, and it predicted the changes between one laboratory's films no better than assuming none. In–Zn and In–Ga–Zn oxides read 0.45 to 0.75, and no oxide of Hf or Zr could be checked. Other temperatures are nearly unchecked, and the cold values can be much lower still, as Si₃N₄'s was at 100 K.", "at_300_k_w_per_m_k": 0.849, "along_x_y_and_z_at_300_k_w_per_m_k": [0.869, 0.829, 0.851], "by_temperature_w_per_m_k": {"100 K": 0.357, "150 K": 0.53, "200 K": 0.667, "250 K": 0.771, "300 K": 0.849, "400 K": 0.951, "500 K": 1.01, "600 K": 1.05}}, "dielectric_response": {"method": "Perturbation theory in r²SCAN+rVV10 by our DFT code, on a shifted 2×2×2 mesh, with the ions' part from the harmonic modes at Γ. One soft mode can dominate that part in a cell.", "known_error": "These weren't themselves checked against measurements. In 356 oxide cells both constants were a median 2% above those of a method in VASP, whose static constant erred by about 25% against measured oxides. That one was 1.6 to 1.8 times too high for five of nine films with much La or Zr, and only 0.4 to 0.6 of the four highest measured constants, those of Nb₂O₅, SrTa₂O₆, LaLuO₃ and a bismuth borate.", "electronic_dielectric_constant": 3.51, "static_dielectric_constant": 12.0, "mean_born_charges_e": {"Al": 2.92, "Hf": 4.67, "O": -2.15, "Ta": 5.6}}, "run_times": ["r²SCAN+rVV10 relaxation, perturbation theory with a field and Allen–Feldman sums in our DFT code (102 atoms): 663 s on 16 vCPUs (AMD EPYC)."]}